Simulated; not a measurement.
{"material": "amorphous Ga₀.₆Sr₀.₄O₁.₃ on GaN", "family": "amorphous insulators on GaN and silicon carbide", "design": {"channel": "GaN", "host": "Ga", "guest": "Sr", "share": 0.4, "nitrogen": 0}, "what": "one periodic stack of amorphous Ga₀.₆Sr₀.₄O₁.₃ and GaN(0001), with two interfaces", "formula": "Ga150Sr20H18N120O74", "method": "Quenched from the melt with the learned potential PET-MAD, and partly relaxed in r²SCAN with the channel's inner planes held. The barriers use this stack's line-up, HSE06 edges for the channel, and dielectric-dependent PBE0 edges for the vibrating glass. The channel is two mirrored halves, whose backs are capped with hydrogen and face each other across a gap.", "check_against_measurements": {"summary": "Barriers for holes were compared with 18 photoemission values from three groups, mostly of simple oxides on GaN. A change of insulator within one group's values was 0.63 eV off, against 1.03 eV for predicting no change, but among the metal oxides alone it was hardly better than predicting no change. Barriers for electrons failed the same check (1.6 eV off, no better than no change), and oxynitrides, the interface's own dipole and the other properties are unchecked.", "properties": {"barrier for holes": {"bar": "missed, with an error in a change of 0.63 eV, where 0.5 was allowed and predicting no change gives 1.03", "least_change_taken_as_resolved": "0.65 eV"}}, "failed": {"barrier for electrons": "an error in a change of 1.63 eV, against a bar of 0.50 and 1.60 for predicting no change"}}, "known_limit": "Against 12 measured cases on GaN and SiC, ten of this method's conduction edges were within about 0.8 eV, as often high as low. MgO's was about 3 eV too low, and that of an oxide of Al and Ti 1.5 eV too high. So a change in the barrier for electrons between insulators was no better than predicting none.", "caveats": ["By our own rule, a cell is partly crystallised if its cations' strongest Bragg peak is over half a perfect crystal's. Glassy ones have 0.15 to 0.4 of it, and some lie between.", "The hybrid's gaps of these glasses can miss those of real films by about 2 eV either way. Silica's is 9.9 eV against a measured 8.9 (Afanas'ev and Stesmans, 2000), and MgO's barriers on GaN are 2.3 eV for holes and 0.1 for electrons, against a measured 1.2 and 2.8 (Supardan and colleagues, 2019)."], "against_photoemission": "This very pair wasn't compared. In the check's Ga₂O₃ on GaN, the insulator's conduction edge over the channel's valence edge is 0.38 eV below one group's measured value, and the barrier for holes is within 0.1 eV of one group's measured value. This design may miss by another amount.", "quench_ps": 13.8, "partly_crystallised": false, "strongest_bragg_peak_of_the_cations": 0.266, "barriers_ev": {"electrons": 0.764, "holes": 1.094}, "r2scan_gap_at_one_k_point_ev": 2.334, "largest_force_left_ev_angstrom": 0.04, "structure_from_learned_potential": {"lattice_angstrom": [[9.567, 5.524, 0.0], [-9.567, 5.524, 0.0], [0.0, 0.0, 48.161]], "sites_fractional": [["Ga", 0.0023, 0.501, 0.5831], ["Ga", 0.17, 0.8311, 0.5832], ["Ga", 0.008, 0.0035, 0.584], ["Ga", 0.1728, 0.3412, 0.5827], ["Ga", 0.3432, 0.6777, 0.5803], ["Ga", 0.3376, 0.1716, 0.5829], ["Ga", 0.5067, 0.5057, 0.5827], ["Ga", 0.6736, 0.8374, 0.5819], ["Ga", 0.5061, 0.004, 0.581], ["Ga", 0.6676, 0.332, 0.5817], ["Ga", 0.8404, 0.6701, 0.5824], ["Ga", 0.839, 0.1698, 0.5799], ["N", 0.17, 0.6678, 0.5688], ["N", 0.3366, 0.0021, 0.5701], ["N", 0.172, 0.1731, 0.5701], ["N", 0.341, 0.5076, 0.5693], ["N", 0.5086, 0.8409, 0.5681], ["N", 0.5022, 0.3359, 0.5689], ["N", 0.6732, 0.6709, 0.5691], ["N", 0.8423, 0.0024, 0.5689], ["N", 0.6688, 0.1686, 0.5681], ["N", 0.8355, 0.4993, 0.5695], ["N", 0.0068, 0.8359, 0.5695], ["N", 0.006, 0.3376, 0.5686], ["Ga", 0.1664, 0.6667, 0.5286], ["Ga", 0.3333, 0.0001, 0.529], ["Ga", 0.167, 0.1674, 0.5292], ["Ga", 0.3344, 0.5005, 0.5287], ["Ga", 0.5014, 0.8344, 0.5279], ["Ga", 0.5, 0.3336, 0.5287], ["Ga", 0.6674, 0.667, 0.5288], ["Ga", 0.8349, 0.9999, 0.5287], ["Ga", 0.6667, 0.1671, 0.528], ["Ga", 0.8338, 0.4999, 0.5289], ["Ga", 0.0009, 0.8338, 0.529], ["Ga", 0.0013, 0.3346, 0.5285], ["N", 0.0, 0.5, 0.5154], ["N", 0.1667, 0.8333, 0.5154], ["N", 0.0, 0.0, 0.5154], ["N", 0.1667, 0.3333, 0.5154], ["N", 0.3333, 0.6667, 0.5154], ["N", 0.3333, 0.1667, 0.5154], ["N", 0.5, 0.5, 0.5154], ["N", 0.6667, 0.8333, 0.5154], ["N", 0.5, 0.0, 0.5154], ["N", 0.6667, 0.3333, 0.5154], ["N", 0.8333, 0.6667, 0.5154], ["N", 0.8333, 0.1667, 0.5154], ["Ga", 0.0, 0.5, 0.4747], ["Ga", 0.1667, 0.8333, 0.4747], ["Ga", 0.0, 0.0, 0.4747], ["Ga", 0.1667, 0.3333, 0.4747], ["Ga", 0.3333, 0.6667, 0.4747], ["Ga", 0.3333, 0.1667, 0.4747], ["Ga", 0.5, 0.5, 0.4747], ["Ga", 0.6667, 0.8333, 0.4747], ["Ga", 0.5, 0.0, 0.4747], ["Ga", 0.6667, 0.3333, 0.4747], ["Ga", 0.8333, 0.6667, 0.4747], ["Ga", 0.8333, 0.1667, 0.4747], ["N", 0.1667, 0.6667, 0.4614], ["N", 0.3333, 1.0, 0.4614], ["N", 0.1667, 0.1667, 0.4614], ["N", 0.3333, 0.5, 0.4614], ["N", 0.5, 0.8333, 0.4614], ["N", 0.5, 0.3333, 0.4614], ["N", 0.6667, 0.6667, 0.4614], ["N", 0.8333, 1.0, 0.4614], ["N", 0.6667, 0.1667, 0.4614], ["N", 0.8333, 0.5, 0.4614], ["N", 0.0, 0.8333, 0.4614], ["N", 1.0, 0.3333, 0.4614], ["Ga", 0.1667, 0.6667, 0.4208], ["Ga", 0.3333, 1.0, 0.4208], ["Ga", 0.1667, 0.1667, 0.4208], ["Ga", 0.3333, 0.5, 0.4208], ["Ga", 0.5, 0.8333, 0.4208], ["Ga", 0.5, 0.3333, 0.4208], ["Ga", 0.6667, 0.6667, 0.4208], ["Ga", 0.8333, 1.0, 0.4208], ["Ga", 0.6667, 0.1667, 0.4208], ["Ga", 0.8333, 0.5, 0.4208], ["Ga", 0.0, 0.8333, 0.4208], ["Ga", 1.0, 0.3333, 0.4208], ["N", 0.0, 0.5, 0.4075], ["N", 0.1667, 0.8333, 0.4075], ["N", 0.0, 0.0, 0.4075], ["N", 0.1667, 0.3333, 0.4075], ["N", 0.3333, 0.6667, 0.4075], ["N", 0.3333, 0.1667, 0.4075], ["N", 0.5, 0.5, 0.4075], ["N", 0.6667, 0.8333, 0.4075], ["N", 0.5, 0.0, 0.4075], ["N", 0.6667, 0.3333, 0.4075], ["N", 0.8333, 0.6667, 0.4075], ["N", 0.8333, 0.1667, 0.4075], ["Ga", 0.0, 0.5, 0.3669], ["Ga", 0.1667, 0.8333, 0.3669], ["Ga", 0.0, 0.0, 0.3669], ["Ga", 0.1667, 0.3333, 0.3669], ["Ga", 0.3333, 0.6667, 0.3669], ["Ga", 0.3333, 0.1667, 0.3669], ["Ga", 0.5, 0.5, 0.3669], ["Ga", 0.6667, 0.8333, 0.3669], ["Ga", 0.5, 0.0, 0.3669], ["Ga", 0.6667, 0.3333, 0.3669], ["Ga", 0.8333, 0.6667, 0.3669], ["Ga", 0.8333, 0.1667, 0.3669], ["N", 0.1667, 0.6667, 0.3536], ["N", 0.3333, 1.0, 0.3536], ["N", 0.1667, 0.1667, 0.3536], ["N", 0.3333, 0.5, 0.3536], ["N", 0.5, 0.8333, 0.3536], ["N", 0.5, 0.3333, 0.3536], ["N", 0.6667, 0.6667, 0.3536], ["N", 0.8333, 1.0, 0.3536], ["N", 0.6667, 0.1667, 0.3536], ["N", 0.8333, 0.5, 0.3536], ["N", 0.0, 0.8333, 0.3536], ["N", 1.0, 0.3333, 0.3536], ["H", 0.3333, 1.0, 0.3324], ["H", 0.1667, 0.1667, 0.3324], ["H", 0.3333, 0.5, 0.3324], ["H", 0.5, 0.8333, 0.3324], ["H", 0.6667, 0.6667, 0.3324], ["H", 0.6667, 0.1667, 0.3324], ["H", 0.8333, 0.5, 0.3324], ["H", 0.0, 0.8333, 0.3324], ["H", 1.0, 0.3333, 0.3324], ["Ga", 0.9976, 0.4987, 0.9992], ["Ga", 0.1642, 0.8299, 0.0006], ["Ga", 0.9989, 0.9975, 0.0031], ["Ga", 0.166, 0.3323, 0.9966], ["Ga", 0.3316, 0.6633, 0.0008], ["Ga", 0.3359, 0.1669, 0.9994], ["Ga", 0.4996, 0.4988, 0.0009], ["Ga", 0.6638, 0.8298, 0.0022], ["Ga", 0.5012, 0.9999, 0.9997], ["Ga", 0.6634, 0.3289, 0.9996], ["Ga", 0.8289, 0.6638, 0.0], ["Ga", 0.834, 0.1641, 0.9995], ["N", 0.1658, 0.665, 0.013], ["N", 0.3327, 0.9979, 0.0127], ["N", 0.1688, 0.1678, 0.0124], ["N", 0.3299, 0.4966, 0.0133], ["N", 0.4969, 0.8322, 0.0135], ["N", 0.4982, 0.3306, 0.0136], ["N", 0.6652, 0.6653, 0.0143], ["N", 0.8319, 0.9978, 0.0142], ["N", 0.6673, 0.1634, 0.0132], ["N", 0.8297, 0.4962, 0.0133], ["N", 0.9985, 0.8297, 0.0142], ["N", 0.0007, 0.3325, 0.012], ["Ga", 0.1663, 0.6662, 0.0538], ["Ga", 0.3334, 0.9999, 0.0536], ["Ga", 0.1681, 0.1684, 0.0534], ["Ga", 0.3324, 0.4989, 0.0536], ["Ga", 0.4993, 0.8334, 0.0541], ["Ga", 0.5, 0.3329, 0.0539], ["Ga", 0.6668, 0.6663, 0.0543], ["Ga", 0.833, 0.0003, 0.0544], ["Ga", 0.6671, 0.1664, 0.0536], ["Ga", 0.8329, 0.4993, 0.0535], ["Ga", 0.9996, 0.8322, 0.0543], ["Ga", 0.0008, 0.3335, 0.053], ["N", 0.0, 0.5, 0.0672], ["N", 0.1667, 0.8333, 0.0672], ["N", 0.0, 0.0, 0.0672], ["N", 0.1667, 0.3333, 0.0672], ["N", 0.3333, 0.6667, 0.0672], ["N", 0.3333, 0.1667, 0.0672], ["N", 0.5, 0.5, 0.0672], ["N", 0.6667, 0.8333, 0.0672], ["N", 0.5, 0.0, 0.0672], ["N", 0.6667, 0.3333, 0.0672], ["N", 0.8333, 0.6667, 0.0672], ["N", 0.8333, 0.1667, 0.0672], ["Ga", 0.0, 0.5, 0.1079], ["Ga", 0.1667, 0.8333, 0.1079], ["Ga", 0.0, 0.0, 0.1079], ["Ga", 0.1667, 0.3333, 0.1079], ["Ga", 0.3333, 0.6667, 0.1079], ["Ga", 0.3333, 0.1667, 0.1079], ["Ga", 0.5, 0.5, 0.1079], ["Ga", 0.6667, 0.8333, 0.1079], ["Ga", 0.5, 0.0, 0.1079], ["Ga", 0.6667, 0.3333, 0.1079], ["Ga", 0.8333, 0.6667, 0.1079], ["Ga", 0.8333, 0.1667, 0.1079], ["N", 0.1667, 0.6667, 0.1211], ["N", 0.3333, 1.0, 0.1211], ["N", 0.1667, 0.1667, 0.1211], ["N", 0.3333, 0.5, 0.1211], ["N", 0.5, 0.8333, 0.1211], ["N", 0.5, 0.3333, 0.1211], ["N", 0.6667, 0.6667, 0.1211], ["N", 0.8333, 1.0, 0.1211], ["N", 0.6667, 0.1667, 0.1211], ["N", 0.8333, 0.5, 0.1211], ["N", 0.0, 0.8333, 0.1211], ["N", 1.0, 0.3333, 0.1211], ["Ga", 0.1667, 0.6667, 0.1618], ["Ga", 0.3333, 1.0, 0.1618], ["Ga", 0.1667, 0.1667, 0.1618], ["Ga", 0.3333, 0.5, 0.1618], ["Ga", 0.5, 0.8333, 0.1618], ["Ga", 0.5, 0.3333, 0.1618], ["Ga", 0.6667, 0.6667, 0.1618], ["Ga", 0.8333, 1.0, 0.1618], ["Ga", 0.6667, 0.1667, 0.1618], ["Ga", 0.8333, 0.5, 0.1618], ["Ga", 0.0, 0.8333, 0.1618], ["Ga", 1.0, 0.3333, 0.1618], ["N", 0.0, 0.5, 0.1751], ["N", 0.1667, 0.8333, 0.1751], ["N", 0.0, 0.0, 0.1751], ["N", 0.1667, 0.3333, 0.1751], ["N", 0.3333, 0.6667, 0.1751], ["N", 0.3333, 0.1667, 0.1751], ["N", 0.5, 0.5, 0.1751], ["N", 0.6667, 0.8333, 0.1751], ["N", 0.5, 0.0, 0.1751], ["N", 0.6667, 0.3333, 0.1751], ["N", 0.8333, 0.6667, 0.1751], ["N", 0.8333, 0.1667, 0.1751], ["Ga", 0.0, 0.5, 0.2157], ["Ga", 0.1667, 0.8333, 0.2157], ["Ga", 0.0, 0.0, 0.2157], ["Ga", 0.1667, 0.3333, 0.2157], ["Ga", 0.3333, 0.6667, 0.2157], ["Ga", 0.3333, 0.1667, 0.2157], ["Ga", 0.5, 0.5, 0.2157], ["Ga", 0.6667, 0.8333, 0.2157], ["Ga", 0.5, 0.0, 0.2157], ["Ga", 0.6667, 0.3333, 0.2157], ["Ga", 0.8333, 0.6667, 0.2157], ["Ga", 0.8333, 0.1667, 0.2157], ["N", 0.1667, 0.6667, 0.229], ["N", 0.3333, 1.0, 0.229], ["N", 0.1667, 0.1667, 0.229], ["N", 0.3333, 0.5, 0.229], ["N", 0.5, 0.8333, 0.229], ["N", 0.5, 0.3333, 0.229], ["N", 0.6667, 0.6667, 0.229], ["N", 0.8333, 1.0, 0.229], ["N", 0.6667, 0.1667, 0.229], ["N", 0.8333, 0.5, 0.229], ["N", 0.0, 0.8333, 0.229], ["N", 1.0, 0.3333, 0.229], ["H", 0.3333, 1.0, 0.2502], ["H", 0.1667, 0.1667, 0.2502], ["H", 0.3333, 0.5, 0.2502], ["H", 0.5, 0.8333, 0.2502], ["H", 0.6667, 0.6667, 0.2502], ["H", 0.6667, 0.1667, 0.2502], ["H", 0.8333, 0.5, 0.2502], ["H", 0.0, 0.8333, 0.2502], ["H", 1.0, 0.3333, 0.2502], ["O", 0.6397, 0.6053, 0.8792], ["O", 0.5766, 0.2104, 0.6747], ["Ga", 0.2485, 0.0118, 0.8875], ["O", 0.123, 0.0112, 0.9134], ["O", 0.5191, 0.0092, 0.6225], ["Sr", 0.82, 0.8276, 0.6527], ["Ga", 0.7467, 0.9518, 0.767], ["O", 0.3509, 0.567, 0.8556], ["O", 0.0587, 0.9086, 0.6729], ["O", 0.6847, 0.2977, 0.7953], ["Ga", 0.4978, 0.8314, 0.9472], ["O", 0.3042, 0.667, 0.7321], ["O", 0.8159, 0.9473, 0.913], ["O", 0.3857, 0.4952, 0.9104], ["Ga", 0.1992, 0.5432, 0.6315], ["Sr", 0.048, 0.5919, 0.8733], ["Ga", 0.8446, 0.7514, 0.7916], ["Ga", 0.238, 0.5268, 0.7581], ["O", 0.7135, 0.1176, 0.8881], ["O", 0.4667, 0.0932, 0.7375], ["O", 0.3494, 0.7051, 0.6192], ["O", 0.6133, 0.8301, 0.8606], ["O", 0.852, 0.2492, 0.8337], ["O", 0.3537, 0.6676, 0.9618], ["O", 0.71, 0.533, 0.6702], ["O", 0.4049, 0.0282, 0.9058], ["Ga", 0.5078, 0.271, 0.7315], ["O", 0.9742, 0.1093, 0.8658], ["Sr", 0.6459, 0.5084, 0.9268], ["O", 0.2121, 0.3487, 0.7447], ["Sr", 0.3483, 0.3552, 0.6527], ["O", 0.8187, 0.7555, 0.8298], ["Sr", 0.9324, 0.0896, 0.7093], ["O", 0.7502, 0.0701, 0.7404], ["Ga", 0.1679, 0.9793, 0.6397], ["O", 0.839, 0.6558, 0.6205], ["Sr", 0.2729, 0.9996, 0.7057], ["O", 0.6385, 0.2989, 0.9624], ["O", 0.7682, 0.0377, 0.6692], ["Sr", 0.0044, 0.6348, 0.6655], ["O", 0.5066, 0.7977, 0.9104], ["Ga", 0.5586, 0.1508, 0.8835], ["O", 0.0662, 0.7493, 0.7164], ["Sr", 0.1556, 0.2536, 0.9038], ["Ga", 0.3552, 0.8528, 0.642], ["Ga", 0.3494, 0.5039, 0.9472], ["O", 0.081, 0.014, 0.7335], ["Sr", 0.917, 0.8346, 0.8858], ["O", 0.6332, 0.9422, 0.7955], ["O", 0.1833, 0.8295, 0.6223], ["O", 0.8204, 0.5885, 0.777], ["Sr", 0.3395, 0.3586, 0.8387], ["O", 0.1413, 0.8484, 0.8679], ["O", 0.6718, 0.8532, 0.6196], ["Sr", 0.8886, 0.2785, 0.7797], ["Sr", 0.4315, 0.7322, 0.8174], ["O", 0.827, 0.6633, 0.9623], ["O", 0.6432, 0.3236, 0.6206], ["O", 0.1914, 0.378, 0.6209], ["O", 0.0245, 0.5081, 0.621], ["Ga", 0.6536, 0.4425, 0.7877], ["O", 0.1863, 0.3487, 0.9583], ["O", 0.5029, 0.381, 0.762], ["O", 0.4063, 0.5293, 0.6966], ["Sr", 0.811, 0.9811, 0.8295], ["Ga", 0.8343, 0.9868, 0.9495], ["Sr", 0.9708, 0.291, 0.6546], ["Ga", 0.3271, 0.6451, 0.6945], ["Ga", 0.899, 0.2216, 0.8694], ["O", 0.9286, 0.6304, 0.9109], ["O", 0.4981, 0.5027, 0.9635], ["O", 0.0349, 0.8804, 0.7886], ["O", 0.1353, 0.2607, 0.6838], ["O", 0.3024, 0.8469, 0.8001], ["O", 0.3356, 0.0019, 0.6583], ["Sr", 0.2171, 0.9742, 0.8254], ["Ga", 0.494, 0.1501, 0.9414], ["O", 0.1388, 0.8277, 0.9612], ["O", 0.7368, 0.7818, 0.766], ["O", 0.8452, 0.1493, 0.9614], ["O", 0.806, 0.4852, 0.8493], ["O", 0.9968, 0.9971, 0.9642], ["Sr", 0.6412, 0.6091, 0.7248], ["Ga", 0.704, 0.5782, 0.8458], ["O", 0.2812, 0.1617, 0.8661], ["O", 0.6826, 0.4062, 0.7231], ["O", 0.4117, 0.8197, 0.677], ["O", 0.9953, 0.516, 0.9615], ["Ga", 0.4962, 0.1605, 0.6402], ["O", 0.9321, 0.0758, 0.7818], ["Ga", 0.9797, 0.846, 0.7108], ["O", 0.3493, 0.5137, 0.7869], ["Ga", 0.6796, 0.5013, 0.6329], ["O", 0.0286, 0.9972, 0.6217], ["O", 0.662, 0.8484, 0.9636], ["O", 0.8113, 0.8253, 0.7044], ["Ga", 0.6677, 0.9323, 0.8925], ["O", 0.0773, 0.4948, 0.7728], ["O", 0.3296, 0.135, 0.9599], ["Ga", 0.1512, 0.9929, 0.9493], ["Ga", 0.7211, 0.3082, 0.8338], ["Sr", 0.5042, 0.0511, 0.7845], ["O", 0.8225, 0.1716, 0.617], ["Sr", 0.8421, 0.323, 0.9316], ["Ga", 0.3297, 0.3492, 0.7734], ["O", 0.3393, 0.1647, 0.6222], ["O", 0.0032, 0.3664, 0.8922], ["O", 0.8856, 0.4016, 0.6819], ["O", 0.606, 0.2779, 0.9116], ["Ga", 0.0748, 0.0458, 0.7712], ["Ga", 0.9794, 0.6619, 0.9472], ["Ga", 0.2715, 0.3487, 0.7092], ["Sr", 0.5929, 0.027, 0.7023], ["Ga", 0.7189, 0.3825, 0.6871], ["O", 0.5497, 0.1689, 0.8464], ["Ga", 0.6947, 0.0146, 0.6344], ["Ga", 0.4837, 0.6417, 0.8829], ["O", 0.5732, 0.4716, 0.8189], ["Sr", 0.1019, 0.7153, 0.7652], ["O", 0.1829, 0.5573, 0.6688], ["O", 0.4966, 0.9912, 0.9598], ["O", 0.2378, 0.179, 0.7906], ["O", 0.374, 0.26, 0.7072], ["O", 0.5247, 0.5066, 0.6207]]}, "structure_after_r2scan": {"lattice_angstrom": [[9.567, 5.524, 0.0], [-9.567, 5.524, 0.0], [0.0, 0.0, 48.161]], "sites_fractional": [["Ga", 0.0008, 0.5009, 0.5832], ["Ga", 0.1684, 0.8308, 0.5833], ["Ga", 0.0066, 0.0031, 0.5841], ["Ga", 0.1713, 0.3409, 0.5829], ["Ga", 0.3417, 0.6772, 0.5806], ["Ga", 0.3362, 0.1713, 0.5831], ["Ga", 0.5051, 0.5051, 0.5828], ["Ga", 0.6723, 0.8372, 0.582], ["Ga", 0.5046, 0.0036, 0.5813], ["Ga", 0.6663, 0.3319, 0.5819], ["Ga", 0.839, 0.67, 0.5826], ["Ga", 0.838, 0.1698, 0.5801], ["N", 0.169, 0.6678, 0.5689], ["N", 0.3355, 0.0019, 0.5703], ["N", 0.1711, 0.173, 0.5702], ["N", 0.3398, 0.5075, 0.5695], ["N", 0.507, 0.8407, 0.5683], ["N", 0.501, 0.3356, 0.569], ["N", 0.6718, 0.6706, 0.5692], ["N", 0.8412, 0.0025, 0.5689], ["N", 0.6675, 0.1684, 0.5683], ["N", 0.8342, 0.4993, 0.5696], ["N", 0.0056, 0.8356, 0.5696], ["N", 0.0049, 0.3377, 0.5688], ["Ga", 0.1663, 0.6667, 0.5286], ["Ga", 0.3332, 0.0002, 0.5291], ["Ga", 0.1669, 0.1675, 0.5293], ["Ga", 0.3343, 0.5006, 0.5288], ["Ga", 0.5013, 0.8345, 0.5281], ["Ga", 0.4998, 0.3336, 0.5287], ["Ga", 0.6674, 0.6671, 0.5288], ["Ga", 0.8349, 0.9999, 0.5287], ["Ga", 0.6665, 0.1671, 0.5281], ["Ga", 0.8336, 0.4999, 0.5289], ["Ga", 0.0007, 0.8338, 0.5291], ["Ga", 0.0013, 0.3346, 0.5286], ["N", 0.0, 0.5, 0.5154], ["N", 0.1667, 0.8333, 0.5154], ["N", 0.0, 0.0, 0.5154], ["N", 0.1667, 0.3333, 0.5154], ["N", 0.3333, 0.6667, 0.5154], ["N", 0.3333, 0.1667, 0.5154], ["N", 0.5, 0.5, 0.5154], ["N", 0.6667, 0.8333, 0.5154], ["N", 0.5, 0.0, 0.5154], ["N", 0.6667, 0.3333, 0.5154], ["N", 0.8333, 0.6667, 0.5154], ["N", 0.8333, 0.1667, 0.5154], ["Ga", 0.0, 0.5, 0.4747], ["Ga", 0.1667, 0.8333, 0.4747], ["Ga", 0.0, 0.0, 0.4747], ["Ga", 0.1667, 0.3333, 0.4747], ["Ga", 0.3333, 0.6667, 0.4747], ["Ga", 0.3333, 0.1667, 0.4747], ["Ga", 0.5, 0.5, 0.4747], ["Ga", 0.6667, 0.8333, 0.4747], ["Ga", 0.5, 0.0, 0.4747], ["Ga", 0.6667, 0.3333, 0.4747], ["Ga", 0.8333, 0.6667, 0.4747], ["Ga", 0.8333, 0.1667, 0.4747], ["N", 0.1667, 0.6667, 0.4614], ["N", 0.3333, 1.0, 0.4614], ["N", 0.1667, 0.1667, 0.4614], ["N", 0.3333, 0.5, 0.4614], ["N", 0.5, 0.8333, 0.4614], ["N", 0.5, 0.3333, 0.4614], ["N", 0.6667, 0.6667, 0.4614], ["N", 0.8333, 1.0, 0.4614], ["N", 0.6667, 0.1667, 0.4614], ["N", 0.8333, 0.5, 0.4614], ["N", 0.0, 0.8333, 0.4614], ["N", 1.0, 0.3333, 0.4614], ["Ga", 0.1667, 0.6667, 0.4208], ["Ga", 0.3333, 1.0, 0.4208], ["Ga", 0.1667, 0.1667, 0.4208], ["Ga", 0.3333, 0.5, 0.4208], ["Ga", 0.5, 0.8333, 0.4208], ["Ga", 0.5, 0.3333, 0.4208], ["Ga", 0.6667, 0.6667, 0.4208], ["Ga", 0.8333, 1.0, 0.4208], ["Ga", 0.6667, 0.1667, 0.4208], ["Ga", 0.8333, 0.5, 0.4208], ["Ga", 0.0, 0.8333, 0.4208], ["Ga", 1.0, 0.3333, 0.4208], ["N", 0.0, 0.5, 0.4075], ["N", 0.1667, 0.8333, 0.4075], ["N", 0.0, 0.0, 0.4075], ["N", 0.1667, 0.3333, 0.4075], ["N", 0.3333, 0.6667, 0.4075], ["N", 0.3333, 0.1667, 0.4075], ["N", 0.5, 0.5, 0.4075], ["N", 0.6667, 0.8333, 0.4075], ["N", 0.5, 0.0, 0.4075], ["N", 0.6667, 0.3333, 0.4075], ["N", 0.8333, 0.6667, 0.4075], ["N", 0.8333, 0.1667, 0.4075], ["Ga", 0.0, 0.5, 0.3669], ["Ga", 0.1667, 0.8333, 0.3669], ["Ga", 0.0, 0.0, 0.3669], ["Ga", 0.1667, 0.3333, 0.3669], ["Ga", 0.3333, 0.6667, 0.3669], ["Ga", 0.3333, 0.1667, 0.3669], ["Ga", 0.5, 0.5, 0.3669], ["Ga", 0.6667, 0.8333, 0.3669], ["Ga", 0.5, 0.0, 0.3669], ["Ga", 0.6667, 0.3333, 0.3669], ["Ga", 0.8333, 0.6667, 0.3669], ["Ga", 0.8333, 0.1667, 0.3669], ["N", 0.1667, 0.6667, 0.3536], ["N", 0.3333, 1.0, 0.3536], ["N", 0.1667, 0.1667, 0.3536], ["N", 0.3333, 0.5, 0.3536], ["N", 0.5, 0.8333, 0.3536], ["N", 0.5, 0.3333, 0.3536], ["N", 0.6667, 0.6667, 0.3536], ["N", 0.8333, 1.0, 0.3536], ["N", 0.6667, 0.1667, 0.3536], ["N", 0.8333, 0.5, 0.3536], ["N", 0.0, 0.8333, 0.3536], ["N", 1.0, 0.3333, 0.3536], ["H", 0.3333, 1.0, 0.3324], ["H", 0.1667, 0.1667, 0.3324], ["H", 0.3333, 0.5, 0.3324], ["H", 0.5, 0.8333, 0.3324], ["H", 0.6667, 0.6667, 0.3324], ["H", 0.6667, 0.1667, 0.3324], ["H", 0.8333, 0.5, 0.3324], ["H", 0.0, 0.8333, 0.3324], ["H", 1.0, 0.3333, 0.3324], ["Ga", 0.9949, 0.4979, 0.9992], ["Ga", 0.1618, 0.8293, 0.0004], ["Ga", 0.9956, 0.9965, 0.0031], ["Ga", 0.1634, 0.3314, 0.997], ["Ga", 0.3289, 0.6623, 0.0011], ["Ga", 0.333, 0.1661, 0.9996], ["Ga", 0.497, 0.4978, 0.0009], ["Ga", 0.6608, 0.8289, 0.0023], ["Ga", 0.4986, 0.9993, 0.9997], ["Ga", 0.661, 0.3283, 0.9997], ["Ga", 0.8264, 0.663, 0.0002], ["Ga", 0.8312, 0.1634, 0.9994], ["N", 0.1633, 0.6645, 0.013], ["N", 0.3304, 0.9972, 0.0127], ["N", 0.1661, 0.1666, 0.0125], ["N", 0.3276, 0.4959, 0.0135], ["N", 0.4943, 0.8317, 0.0136], ["N", 0.4957, 0.3299, 0.0136], ["N", 0.6627, 0.6646, 0.0143], ["N", 0.8292, 0.9971, 0.0143], ["N", 0.665, 0.1626, 0.0133], ["N", 0.8275, 0.4955, 0.0134], ["N", 0.9965, 0.8294, 0.0142], ["N", 0.9982, 0.3318, 0.0121], ["Ga", 0.166, 0.6662, 0.0537], ["Ga", 0.3331, 0.9998, 0.0536], ["Ga", 0.1678, 0.1683, 0.0534], ["Ga", 0.3322, 0.4989, 0.0537], ["Ga", 0.499, 0.8335, 0.0541], ["Ga", 0.4997, 0.3329, 0.0539], ["Ga", 0.6665, 0.6662, 0.0543], ["Ga", 0.8327, 0.0003, 0.0544], ["Ga", 0.6668, 0.1664, 0.0536], ["Ga", 0.8325, 0.4992, 0.0536], ["Ga", 0.9994, 0.8322, 0.0543], ["Ga", 0.0004, 0.3334, 0.053], ["N", 0.0, 0.5, 0.0672], ["N", 0.1667, 0.8333, 0.0672], ["N", 0.0, 0.0, 0.0672], ["N", 0.1667, 0.3333, 0.0672], ["N", 0.3333, 0.6667, 0.0672], ["N", 0.3333, 0.1667, 0.0672], ["N", 0.5, 0.5, 0.0672], ["N", 0.6667, 0.8333, 0.0672], ["N", 0.5, 0.0, 0.0672], ["N", 0.6667, 0.3333, 0.0672], ["N", 0.8333, 0.6667, 0.0672], ["N", 0.8333, 0.1667, 0.0672], ["Ga", 0.0, 0.5, 0.1079], ["Ga", 0.1667, 0.8333, 0.1079], ["Ga", 0.0, 0.0, 0.1079], ["Ga", 0.1667, 0.3333, 0.1079], ["Ga", 0.3333, 0.6667, 0.1079], ["Ga", 0.3333, 0.1667, 0.1079], ["Ga", 0.5, 0.5, 0.1079], ["Ga", 0.6667, 0.8333, 0.1079], ["Ga", 0.5, 0.0, 0.1079], ["Ga", 0.6667, 0.3333, 0.1079], ["Ga", 0.8333, 0.6667, 0.1079], ["Ga", 0.8333, 0.1667, 0.1079], ["N", 0.1667, 0.6667, 0.1211], ["N", 0.3333, 1.0, 0.1211], ["N", 0.1667, 0.1667, 0.1211], ["N", 0.3333, 0.5, 0.1211], ["N", 0.5, 0.8333, 0.1211], ["N", 0.5, 0.3333, 0.1211], ["N", 0.6667, 0.6667, 0.1211], ["N", 0.8333, 1.0, 0.1211], ["N", 0.6667, 0.1667, 0.1211], ["N", 0.8333, 0.5, 0.1211], ["N", 0.0, 0.8333, 0.1211], ["N", 1.0, 0.3333, 0.1211], ["Ga", 0.1667, 0.6667, 0.1618], ["Ga", 0.3333, 1.0, 0.1618], ["Ga", 0.1667, 0.1667, 0.1618], ["Ga", 0.3333, 0.5, 0.1618], ["Ga", 0.5, 0.8333, 0.1618], ["Ga", 0.5, 0.3333, 0.1618], ["Ga", 0.6667, 0.6667, 0.1618], ["Ga", 0.8333, 1.0, 0.1618], ["Ga", 0.6667, 0.1667, 0.1618], ["Ga", 0.8333, 0.5, 0.1618], ["Ga", 0.0, 0.8333, 0.1618], ["Ga", 1.0, 0.3333, 0.1618], ["N", 0.0, 0.5, 0.1751], ["N", 0.1667, 0.8333, 0.1751], ["N", 0.0, 0.0, 0.1751], ["N", 0.1667, 0.3333, 0.1751], ["N", 0.3333, 0.6667, 0.1751], ["N", 0.3333, 0.1667, 0.1751], ["N", 0.5, 0.5, 0.1751], ["N", 0.6667, 0.8333, 0.1751], ["N", 0.5, 0.0, 0.1751], ["N", 0.6667, 0.3333, 0.1751], ["N", 0.8333, 0.6667, 0.1751], ["N", 0.8333, 0.1667, 0.1751], ["Ga", 0.0, 0.5, 0.2157], ["Ga", 0.1667, 0.8333, 0.2157], ["Ga", 0.0, 0.0, 0.2157], ["Ga", 0.1667, 0.3333, 0.2157], ["Ga", 0.3333, 0.6667, 0.2157], ["Ga", 0.3333, 0.1667, 0.2157], ["Ga", 0.5, 0.5, 0.2157], ["Ga", 0.6667, 0.8333, 0.2157], ["Ga", 0.5, 0.0, 0.2157], ["Ga", 0.6667, 0.3333, 0.2157], ["Ga", 0.8333, 0.6667, 0.2157], ["Ga", 0.8333, 0.1667, 0.2157], ["N", 0.1667, 0.6667, 0.229], ["N", 0.3333, 1.0, 0.229], ["N", 0.1667, 0.1667, 0.229], ["N", 0.3333, 0.5, 0.229], ["N", 0.5, 0.8333, 0.229], ["N", 0.5, 0.3333, 0.229], ["N", 0.6667, 0.6667, 0.229], ["N", 0.8333, 1.0, 0.229], ["N", 0.6667, 0.1667, 0.229], ["N", 0.8333, 0.5, 0.229], ["N", 0.0, 0.8333, 0.229], ["N", 1.0, 0.3333, 0.229], ["H", 0.3333, 1.0, 0.2502], ["H", 0.1667, 0.1667, 0.2502], ["H", 0.3333, 0.5, 0.2502], ["H", 0.5, 0.8333, 0.2502], ["H", 0.6667, 0.6667, 0.2502], ["H", 0.6667, 0.1667, 0.2502], ["H", 0.8333, 0.5, 0.2502], ["H", 0.0, 0.8333, 0.2502], ["H", 1.0, 0.3333, 0.2502], ["O", 0.6289, 0.5998, 0.8794], ["O", 0.5742, 0.2104, 0.6747], ["Ga", 0.2385, 0.0086, 0.8878], ["O", 0.1133, 0.0085, 0.9136], ["O", 0.5161, 0.0083, 0.6229], ["Sr", 0.8157, 0.8272, 0.6529], ["Ga", 0.7332, 0.9417, 0.7672], ["O", 0.3384, 0.5609, 0.856], ["O", 0.0531, 0.9045, 0.6731], ["O", 0.6697, 0.288, 0.7955], ["Ga", 0.492, 0.8293, 0.9475], ["O", 0.2912, 0.6577, 0.7324], ["O", 0.8054, 0.9416, 0.9131], ["O", 0.3766, 0.492, 0.9105], ["Ga", 0.1953, 0.5427, 0.6317], ["Sr", 0.0358, 0.5865, 0.873], ["Ga", 0.8327, 0.7428, 0.7922], ["Ga", 0.2251, 0.5182, 0.7585], ["O", 0.7027, 0.1132, 0.8886], ["O", 0.4599, 0.0904, 0.7371], ["O", 0.3457, 0.7046, 0.6195], ["O", 0.6023, 0.8241, 0.8609], ["O", 0.8383, 0.2397, 0.8336], ["O", 0.3483, 0.6655, 0.9621], ["O", 0.7079, 0.5314, 0.6703], ["O", 0.3944, 0.0258, 0.9065], ["Ga", 0.5004, 0.268, 0.7313], ["O", 0.9601, 0.1007, 0.8661], ["Sr", 0.6395, 0.5069, 0.9266], ["O", 0.1992, 0.3406, 0.7447], ["Sr", 0.3433, 0.3537, 0.6529], ["O", 0.8073, 0.7472, 0.8304], ["Sr", 0.9241, 0.0889, 0.7103], ["O", 0.7355, 0.0599, 0.7407], ["Ga", 0.1639, 0.9764, 0.6401], ["O", 0.8352, 0.6553, 0.6207], ["Sr", 0.2634, 0.9953, 0.7064], ["O", 0.6322, 0.2954, 0.9627], ["O", 0.7626, 0.0369, 0.6694], ["Sr", 0.9994, 0.6326, 0.6663], ["O", 0.4985, 0.7938, 0.9108], ["Ga", 0.5478, 0.1469, 0.8841], ["O", 0.0547, 0.7441, 0.7169], ["Sr", 0.1462, 0.2508, 0.9037], ["Ga", 0.3518, 0.8516, 0.6424], ["Ga", 0.343, 0.5015, 0.9474], ["O", 0.0705, 0.0087, 0.7337], ["Sr", 0.9069, 0.8305, 0.8858], ["O", 0.6199, 0.9318, 0.7957], ["O", 0.1812, 0.8295, 0.6224], ["O", 0.8096, 0.5796, 0.7781], ["Sr", 0.3247, 0.3535, 0.8383], ["O", 0.1311, 0.8453, 0.8682], ["O", 0.6694, 0.8534, 0.6196], ["Sr", 0.8747, 0.2705, 0.7797], ["Sr", 0.4166, 0.7247, 0.8177], ["O", 0.822, 0.6608, 0.9625], ["O", 0.6401, 0.3221, 0.6207], ["O", 0.1885, 0.378, 0.6211], ["O", 0.0206, 0.5074, 0.6212], ["Ga", 0.6406, 0.4345, 0.7882], ["O", 0.1806, 0.3465, 0.9587], ["O", 0.4918, 0.3744, 0.7621], ["O", 0.3982, 0.5245, 0.6973], ["Sr", 0.7973, 0.972, 0.8297], ["Ga", 0.8283, 0.9851, 0.9494], ["Sr", 0.966, 0.291, 0.6551], ["Ga", 0.3189, 0.6402, 0.695], ["Ga", 0.8869, 0.2149, 0.8693], ["O", 0.9191, 0.6266, 0.911], ["O", 0.4923, 0.5008, 0.9635], ["O", 0.0222, 0.8732, 0.789], ["O", 0.1275, 0.2565, 0.6839], ["O", 0.2882, 0.8398, 0.7999], ["O", 0.3317, 0.9998, 0.6591], ["Sr", 0.2066, 0.9693, 0.8254], ["Ga", 0.4868, 0.1477, 0.9416], ["O", 0.1332, 0.8262, 0.9612], ["O", 0.7252, 0.7724, 0.7664], ["O", 0.8383, 0.1473, 0.9613], ["O", 0.7922, 0.4752, 0.8497], ["O", 0.9901, 0.9946, 0.9643], ["Sr", 0.6323, 0.6058, 0.7248], ["Ga", 0.6916, 0.5696, 0.8462], ["O", 0.2706, 0.1589, 0.8664], ["O", 0.6748, 0.4045, 0.7232], ["O", 0.4063, 0.8143, 0.6772], ["O", 0.9894, 0.5141, 0.9615], ["Ga", 0.4922, 0.1587, 0.6405], ["O", 0.9185, 0.0675, 0.7817], ["Ga", 0.9705, 0.8426, 0.711], ["O", 0.3358, 0.5037, 0.7874], ["Ga", 0.6767, 0.4999, 0.633], ["O", 0.0263, 0.9957, 0.6218], ["O", 0.6564, 0.8472, 0.9639], ["O", 0.8028, 0.8229, 0.7046], ["Ga", 0.6577, 0.9279, 0.8926], ["O", 0.0659, 0.4865, 0.7739], ["O", 0.323, 0.1331, 0.9602], ["Ga", 0.1448, 0.9916, 0.9493], ["Ga", 0.7071, 0.2984, 0.8339], ["Sr", 0.492, 0.0409, 0.7838], ["O", 0.8213, 0.1706, 0.6171], ["Sr", 0.8349, 0.3214, 0.9314], ["Ga", 0.3178, 0.3409, 0.7732], ["O", 0.3364, 0.163, 0.6224], ["O", 0.9925, 0.3606, 0.8919], ["O", 0.883, 0.3999, 0.6839], ["O", 0.597, 0.2758, 0.9117], ["Ga", 0.0618, 0.0378, 0.7715], ["Ga", 0.9738, 0.6599, 0.9471], ["Ga", 0.2628, 0.3439, 0.7094], ["Sr", 0.585, 0.0239, 0.7021], ["Ga", 0.7155, 0.3812, 0.6875], ["O", 0.5362, 0.1612, 0.8469], ["Ga", 0.6921, 0.0145, 0.6344], ["Ga", 0.4732, 0.6368, 0.8829], ["O", 0.5604, 0.4641, 0.8193], ["Sr", 0.0868, 0.7051, 0.7657], ["O", 0.1768, 0.5538, 0.669], ["O", 0.4914, 0.9894, 0.96], ["O", 0.2256, 0.1709, 0.7904], ["O", 0.3657, 0.2557, 0.707], ["O", 0.5212, 0.5043, 0.6209]]}, "definitions": "The barrier for holes is the channel's valence edge less the insulator's, and that for electrons is the insulator's conduction edge less the channel's. By our own rule, the glass's valence edge passes over one filled level for every 20 anions, which in oxides usually puts it 0.2 to 0.7 eV under the highest, and with nitrogen can put it further. Its conduction edge passes over up to as many empty levels that are spread over fewer than ten atoms.", "run_times": ["r²SCAN and HSE06 on the channel's crystal (4 atoms): 11 s on 16 vCPUs (Intel Xeon).", "melt, quench and vibrations of the glass with PET-MAD, 6 runs (115 atoms): 1,985 to 2,246 s each on 4 vCPUs (AMD EPYC).", "r²SCAN relaxation of the glass in the DFT code, 6 runs (115 atoms): 296 to 980 s each on 16 vCPUs (AMD EPYC, Intel Xeon).", "levels of the glass in the DFT code, once with HSE06 and twice with dielectric-dependent PBE0, 6 runs (115 atoms): 406 to 691 s each on 16 vCPUs (AMD EPYC, Intel Xeon).", "melt and quench of the insulator on the channel with PET-MAD, 10 runs (292 atoms): 521 to 1,755 s each on 16 vCPUs (AMD EPYC, Intel Xeon).", "r²SCAN relaxation of the stack in the DFT code, 10 runs (382 atoms): 406 to 912 s each on 16 vCPUs (Intel Xeon)."]}